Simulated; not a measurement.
{"what": "The passage of one V atom through monolayer 1H-MoSe₂ with no defect.", "series": ["Metals through monolayer 1H-MoSe₂ with no defect (the metal changes)", "V through openings in monolayer 1H-MoSe₂ (the opening changes)", "V through sheets with no defect (the sheet changes)"], "method": "Plane-wave PAW DFT in our DFT code, with a smooth cutoff about 450 eV, Gaussian smearing of 0.01 eV, a dipole correction and a search for lower electronic states at each minimum and top. Structures, and every value that names no other method, are from r²SCAN+rVV10 on Γ alone, at its own lattice constant. The values of HSE06+rVV10, rev-vdW-DF2, RPBE are single points at those structures, and not their own minima or saddles. HSE06's rVV10 has our DFT code's own fitted damping. RPBE has no dispersion. Each value under energies includes the change that r²SCAN+rVV10 gave on a Γ-centred 3×3 k-mesh. The periodic cell is neutral, with one guest, and the sheet free-standing, with no substrate, metal film or field. Energies are static, with no zero-point or thermal terms, and with collinear spin and no spin–orbit coupling.", "search": "The learned potential PET-MAD-S 1.6 proposed the structures: it dropped the atom on up to ten spots of each face (or of one, where they're alike) and put it at 16 random places in the sheet, all within 2.5 Å of the cell's middle, and relaxed 6 ways through, of which 1 had its minima relaxed in DFT. The minima and tops given here were then relaxed in r²SCAN+rVV10, with every atom free and the cell fixed, the tops by a climbing elastic band. The atom was also dropped on any of the usual sites that those lacked in r²SCAN+rVV10 itself. The path is the lowest over all those hops, which may be joined through copies by symmetry. Hops that looked far lower than the highest weren't climbed. No path was tried on which the atom stays behind in place of one of the sheet's, so a lower route may exist.", "lab_check": "The barriers are unchecked, as we found no measured one for a metal's passage through a known opening. Against related measurements, mostly on supported sheets or bulk crystals, r²SCAN+rVV10 missed two of our marks. Taking a top under the free atom's energy plus 0.3 eV as passable, it gave 4 of 5 reported outcomes (3 of them inferred with DFT's help), but not the only one that was blocked, Au at bilayer silica. For K on graphene it gave a binding 46% (0.46 eV) stronger, and a height just over 7% lower, than those on graphite, against marks of 25% and 7%. It met our marks on 6 bond lengths in graphene's holes (1.2% off on average; 4 are EXAFS fits of N-doped carbon powders) and on adatoms' sites and magnetism (5 of 6 right, but not Co's site).", "known_errors": "The search can miss a lower path or minimum. A second one, with other random starts and twice the effort, moved 5 of 58 random cases' barriers by over 0.1 eV: one down by 0.4 eV (53%), and four up by 8 to 14%. Another learned potential led DFT to a barrier over 0.1 eV lower in 2 of 27 (by 4 to 5%), and to such a deeper minimum in 1 of 28 (by 7% of its binding). Cells about twice as large moved 10 barriers by 0.05 eV on average (1.5% of their mean, but 45% of the smallest), and their binding energies by up to 7%, though the cases that depend most on the k-mesh weren't among them. In 4 cases VASP, on the same structures, differed by up to 0.02 eV in the barrier (at most 8%) and up to 0.13 eV in the binding energy (29% of that one).", "definitions": "A minimum counts if the guest has pulled none of the sheet's atoms from its place, or else only where no other was found. A landing is the lowest such one that an atom dropped from that side relaxed into, which can lie within the sheet, or at which the proposed paths stopped at over 2.2 Å from the middle on that side, if the way from there has the same top. A barrier is the path's top over that landing, so it leaves out the energy to get away again afterwards. The binding energy is the free atom's and the empty sheet's, less that of the deepest minimum that counts, which needn't lie on the path. A height is over the sheet's middle plane, as that lies about the atom. The solid metal is bcc V.", "doubts": ["Some of these results are doubtful; see the notes after them."], "empty_sheet": {"cell": "Mo27Se54", "unstrained_lattice_constant_A": 3.304, "faces_are_alike": true, "widest_straight_channel_radius_to_the_nuclei_A": 1.91, "cell_moment_muB": {"r²SCAN+rVV10": 0.0, "HSE06+rVV10": 0.0, "rev-vdW-DF2": 0.0, "RPBE": 0.0}, "highest_filled_and_lowest_empty_level_from_the_upper_vacuum_eV": {"r²SCAN+rVV10": [-5.58, -4.01], "HSE06+rVV10": [-5.81, -3.87]}}, "free_atom_moment_muB": {"r²SCAN+rVV10": 5.0, "HSE06+rVV10": 5.0, "rev-vdW-DF2": 5.0, "RPBE": 5.0}, "outcome": "A trap lies on the path, out of which the atom has to climb about 1.5 eV in r²SCAN+rVV10, more than the barrier from above. In r²SCAN+rVV10 the cell's moment is 5 μB at the upper landing and 1 at the top, so the barrier assumes that the spin changes freely on the way.", "energies": {"barrier_from_above_eV": {"r²SCAN+rVV10": 1.22, "HSE06+rVV10": 1.27, "rev-vdW-DF2": 0.91, "RPBE": 1.02}, "binding_energy_eV": {"r²SCAN+rVV10": 2.25, "HSE06+rVV10": 1.98, "rev-vdW-DF2": 2.77, "RPBE": 1.79}, "top_over_the_free_atom_eV": {"r²SCAN+rVV10": -0.75, "HSE06+rVV10": -0.34, "rev-vdW-DF2": -1.25, "RPBE": -0.53}, "top_over_the_deepest_minimum_eV": {"r²SCAN+rVV10": 1.5, "HSE06+rVV10": 1.64, "rev-vdW-DF2": 1.52, "RPBE": 1.25}, "deepest_minimum_over_the_solid_metal_eV": {"r²SCAN+rVV10": 2.66}, "top_over_the_solid_metal_eV": {"r²SCAN+rVV10": 4.16}}, "agreement": {"barrier_from_above": "The 4 functionals span 0.36 eV (30% of r²SCAN+rVV10's value), and agree on the sign.", "binding_energy": "The 4 functionals span 0.98 eV (44% of r²SCAN+rVV10's value), and agree on the sign.", "top_over_the_free_atom": "The 4 functionals span 0.91 eV (121% of r²SCAN+rVV10's value), and agree on the sign."}, "landing_from_above": {"height_A": 2.96, "nearest_neighbours_A": {"Se": [2.41, 2.41, 2.41], "Mo": [2.94]}, "guest_hirshfeld_moment_muB": 3.25, "guest_bader_charge_e": 0.93, "largest_move_of_a_sheet_atom_A": 0.16, "cell_moment_muB": {"r²SCAN+rVV10": 5.0, "HSE06+rVV10": 5.0, "rev-vdW-DF2": 5.0, "RPBE": 5.0}, "highest_filled_and_lowest_empty_level_from_the_upper_vacuum_eV": {"r²SCAN+rVV10": [-4.3, -3.69], "HSE06+rVV10": [-4.31, -3.57]}}, "deepest_minimum": {"height_A": 0.0, "nearest_neighbours_A": {"Mo": [2.34, 2.37, 2.37], "Se": [2.48, 2.48, 2.48, 2.48, 2.54, 2.54]}, "guest_hirshfeld_moment_muB": 0.07, "guest_bader_charge_e": 1.08, "largest_move_of_a_sheet_atom_A": 0.49, "cell_moment_muB": {"r²SCAN+rVV10": 1.0, "HSE06+rVV10": 1.0, "rev-vdW-DF2": 1.0, "RPBE": 1.0}, "highest_filled_and_lowest_empty_level_from_the_upper_vacuum_eV": {"r²SCAN+rVV10": [-4.52, -4.18], "HSE06+rVV10": [-4.9, -4.09]}}, "top_of_the_path": {"height_A": 1.83, "nearest_neighbours_A": {"Mo": [2.28, 3.22], "Se": [2.3, 2.35, 2.52]}, "guest_hirshfeld_moment_muB": 1.48, "guest_bader_charge_e": 1.04, "sheet_bonds_opened": ["Mo–Se from 2.53 to 3.76 Å", "Mo–Se from 2.53 to 3.22 Å"], "largest_move_of_a_sheet_atom_A": 0.95, "cell_moment_muB": {"r²SCAN+rVV10": 1.0, "HSE06+rVV10": 1.0, "rev-vdW-DF2": 1.0, "RPBE": 1.0}, "highest_filled_and_lowest_empty_level_from_the_upper_vacuum_eV": {"r²SCAN+rVV10": [-4.93, -4.52], "HSE06+rVV10": [-5.25, -4.22]}, "energy_of_bending_the_sheet_alone_eV": 4.09}, "path": {"about": "From above to below, in r²SCAN+rVV10, without the finer mesh. Energies count from the landing from above, and the images' include the smearing's entropy.", "steps": [{"minimum_eV": 0.0, "height_A": 2.96, "nearest_neighbours_A": {"Se": [2.41, 2.41, 2.41], "Mo": [2.94]}}, {"hop": "a copy of another by symmetry", "top_eV": 1.18, "images_height_A": [2.96, 2.86, 2.52, 2.11, 1.83, 1.61], "images_eV": [0.0, 0.25, 0.74, 1.0, 1.18, 0.8], "images_cell_moment_muB": [5.0, 5.0, 3.0, 3.0, 1.0, 1.0]}, {"minimum_eV": 0.8, "height_A": 1.61, "nearest_neighbours_A": {"Mo": [2.25, 2.98, 2.98], "Se": [2.33, 2.33, 2.61, 2.72]}}, {"hop": "a copy of another by symmetry", "top_eV": 0.98, "images_height_A": [1.61, 1.62, 1.55, 1.77, 0.93], "images_eV": [0.8, 0.98, -0.05, -0.21, 0.13], "images_cell_moment_muB": [1.0, 1.0, 1.0, 1.0, 1.0], "its_dips_relaxed": [{"minimum_eV": -0.29, "height_A": 1.88, "nearest_neighbours_A": {"Se": [2.19, 2.55, 2.55], "Mo": [2.56, 2.56, 3.2]}}]}, {"minimum_eV": 0.13, "height_A": 0.93, "nearest_neighbours_A": {"Se": [2.24, 2.56, 2.56, 2.56], "Mo": [2.42, 2.42, 2.99, 3.13]}}, {"hop": "a copy of another by symmetry", "top_eV": 0.9, "images_height_A": [0.93, 0.88, 0.65, 0.15, -0.0], "images_eV": [0.13, 0.48, 0.9, -0.08, -0.33], "images_cell_moment_muB": [1.0, 1.0, 1.0, 1.0, 1.0]}, {"minimum_eV": -0.33, "height_A": 0.0, "nearest_neighbours_A": {"Mo": [2.34, 2.37, 2.37], "Se": [2.48, 2.48, 2.48, 2.48, 2.54, 2.54]}}, {"hop": "climbed", "top_eV": 0.9, "images_height_A": [0.0, -0.15, -0.65, -0.88, -0.93], "images_eV": [-0.33, -0.08, 0.9, 0.48, 0.13], "images_cell_moment_muB": [1.0, 1.0, 1.0, 1.0, 1.0]}, {"minimum_eV": 0.13, "height_A": -0.93, "nearest_neighbours_A": {"Se": [2.24, 2.56, 2.56, 2.56], "Mo": [2.42, 2.42, 2.99, 3.13]}}, {"hop": "climbed", "top_eV": 0.98, "images_height_A": [-0.93, -1.77, -1.55, -1.62, -1.61], "images_eV": [0.13, -0.21, -0.05, 0.98, 0.8], "images_cell_moment_muB": [1.0, 1.0, 1.0, 1.0, 1.0], "its_dips_relaxed": [{"minimum_eV": -0.29, "height_A": -1.88, "nearest_neighbours_A": {"Se": [2.19, 2.55, 2.55], "Mo": [2.56, 2.56, 3.2]}}]}, {"minimum_eV": 0.8, "height_A": -1.61, "nearest_neighbours_A": {"Mo": [2.25, 2.98, 2.98], "Se": [2.33, 2.33, 2.61, 2.72]}}, {"hop": "climbed", "top_eV": 1.18, "images_height_A": [-1.61, -1.83, -2.11, -2.52, -2.86, -2.96], "images_eV": [0.8, 1.18, 1.0, 0.74, 0.25, 0.0], "images_cell_moment_muB": [1.0, 1.0, 3.0, 3.0, 5.0, 5.0]}, {"minimum_eV": 0.0, "height_A": -2.96, "nearest_neighbours_A": {"Se": [2.41, 2.41, 2.41], "Mo": [2.94]}}], "higher_paths_tops_eV": [1.58]}, "structures": {"about": "Cartesian positions in Å, from r²SCAN+rVV10, of the guest and of 24 of the sheet's atoms about its way.", "cell": [[14.866, 8.583, 0.0], [-14.866, 8.583, 0.0], [0.0, 0.0, 17.0]], "empty": ["Mo 3.30 1.91 0.00", "Mo 0.00 1.91 0.00", "Se 1.65 0.95 1.66", "Se 1.65 0.95 -1.66", "Se 0.00 3.81 1.66", "Se 0.00 3.81 -1.66", "Mo -3.30 -3.81 0.00", "Se -1.65 -4.77 1.66", "Se -1.65 -4.77 -1.66", "Mo 0.00 -3.81 0.00", "Mo -1.65 -0.95 0.00", "Se 0.00 -1.91 1.66", "Se 0.00 -1.91 -1.66", "Mo 1.65 -0.95 0.00", "Se 3.30 -1.91 1.66", "Se 3.30 -1.91 -1.66", "Mo -4.96 -0.95 0.00", "Se -3.30 -1.91 1.66", "Se -3.30 -1.91 -1.66", "Se -4.96 0.95 1.66", "Se -4.96 0.95 -1.66", "Mo -3.30 1.91 0.00", "Se -1.65 0.95 1.66", "Se -1.65 0.95 -1.66"], "landing_from_above": ["V -1.65 -0.95 3.05", "Mo 3.31 1.91 0.00", "Mo 0.03 1.92 0.02", "Se 1.68 0.97 1.68", "Se 1.65 0.95 -1.65", "Se 0.02 3.85 1.66", "Se 0.00 3.80 -1.66", "Mo -3.30 -3.85 0.02", "Se -1.65 -4.80 1.68", "Se -1.65 -4.77 -1.65", "Mo 0.00 -3.85 0.02", "Mo -1.65 -0.95 0.10", "Se 0.11 -1.97 1.76", "Se -0.03 -1.89 -1.58", "Mo 1.68 -0.94 0.02", "Se 3.34 -1.91 1.66", "Se 3.29 -1.90 -1.66", "Mo -4.98 -0.94 0.02", "Se -3.42 -1.97 1.76", "Se -3.28 -1.89 -1.58", "Se -4.98 0.97 1.68", "Se -4.95 0.95 -1.65", "Mo -3.33 1.92 0.02", "Se -1.65 1.08 1.76", "Se -1.65 0.92 -1.58"], "deepest_minimum": ["V 0.00 0.06 0.00", "Mo 3.34 1.93 0.00", "Mo 0.00 2.40 0.00", "Se 1.68 0.91 1.62", "Se 1.68 0.91 -1.61", "Se 0.00 4.04 1.78", "Se 0.00 4.04 -1.78", "Mo -3.38 -3.85 0.00", "Se -1.67 -4.76 1.66", "Se -1.67 -4.76 -1.66", "Mo 0.00 -3.84 0.00", "Mo -2.03 -1.16 0.00", "Se 0.00 -1.89 1.62", "Se 0.00 -1.89 -1.62", "Mo 2.03 -1.16 0.00", "Se 3.48 -2.02 1.77", "Se 3.48 -2.02 -1.77", "Mo -5.02 -1.01 0.00", "Se -3.48 -2.02 1.77", "Se -3.48 -2.02 -1.77", "Se -4.97 0.93 1.65", "Se -4.97 0.93 -1.65", "Mo -3.34 1.93 0.00", "Se -1.68 0.91 1.61", "Se -1.68 0.91 -1.61"], "top_of_the_path": ["V -1.05 -0.79 1.89", "Mo 3.28 1.89 0.08", "Mo -0.04 1.98 0.13", "Se 1.61 0.94 1.79", "Se 1.59 0.88 -1.48", "Se -0.01 3.94 1.70", "Se 0.01 3.80 -1.62", "Mo -3.30 -3.82 -0.01", "Se -1.67 -4.80 1.69", "Se -1.59 -4.74 -1.61", "Mo 0.05 -3.85 0.14", "Mo -1.85 -0.93 -0.23", "Se 0.58 -2.37 2.25", "Se 0.03 -1.93 -1.51", "Mo 1.69 -1.05 0.21", "Se 3.47 -1.97 1.73", "Se 3.26 -1.90 -1.58", "Mo -4.96 -0.94 -0.06", "Se -3.30 -1.89 1.63", "Se -3.43 -2.01 -1.80", "Se -4.99 0.97 1.60", "Se -4.95 0.97 -1.71", "Mo -3.36 1.98 -0.02", "Se -1.79 1.44 1.94", "Se -1.64 1.08 -1.65"]}, "notes_on_the_results": {"doubts": ["The top is a crossing of two electronic states, and not a smooth saddle. Other functionals would put that crossing elsewhere, so their single points there are probably too low."]}, "run_times": ["relaxation with r²SCAN+rVV10 in our DFT code (3 atoms): 7 s on 8 vCPUs (AMD EPYC).", "starting structures, relaxed by the learned potential PET-MAD-S 1.6 (81 atoms): 41 s on 4 vCPUs (AMD EPYC).", "r²SCAN+rVV10 relaxations in our DFT code, with searches for lower electronic states, 13 runs (81 to 82 atoms): 140 to 730 s each on 16 vCPUs (AMD EPYC).", "a search for resting places and paths, by the learned potential PET-MAD-S 1.6 (82 atoms): 1,593 s on 8 vCPUs (Intel Xeon).", "r²SCAN+rVV10 climbing elastic band in our DFT code, with a search for lower electronic states at its top, 7 runs (82 atoms): 977 to 2,515 s each on 16 vCPUs (AMD EPYC, Intel Xeon).", "single points in our DFT code, with searches for lower electronic states, by r²SCAN+rVV10, rev-vdW-DF2, RPBE, 5 runs (1 to 82 atoms): 73 to 1,131 s each on 16 vCPUs (AMD EPYC).", "HSE06+rVV10 single point in our DFT code, started from r²SCAN+rVV10's, with searches for lower electronic states, 4 runs (1 to 82 atoms): 24 to 81 s each on one H200.", "single points in our DFT code, with searches for lower electronic states, by r²SCAN+rVV10 (81 atoms): 257 s on 16 vCPUs (AMD EPYC).", "HSE06+rVV10 single point in our DFT code, started from r²SCAN+rVV10's, with searches for lower electronic states (81 atoms): 45 s on one H100.", "r²SCAN+rVV10 relaxation of the solid metal in our DFT code (1 atoms): 11 s on 8 vCPUs (AMD EPYC)."]}